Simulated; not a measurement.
{"material": "amorphous Sb₃₅Se₆₅", "family": "infrared chalcogenide glasses", "design": {"base": "Sb", "second": "Se", "second_percent": 65, "third": null, "third_percent": 0, "fourth": null, "fourth_percent": 0}, "nominal_atomic_percent": {"Sb": 35.0, "Se": 65.0}, "method": "One cell of this glass. A learned potential (a NEP) made a melt of about 99 atoms at 1400 K. The DFT code then cooled it on r²SCAN+rVV10's own forces, from 1200 to 300 K at 14 K/ps under 0.3 GPa, at Γ, with large-core PAW datasets, a cutoff of 300 eV, a smearing of 0.15 eV, steps of 10 fs and a loose convergence of the electrons. It then relaxed the atoms and the volume at 0 K, with its usual datasets. One cell's values scatter about the glass's. The load was chosen to bring six trial glasses near their measured densities when a learned potential cooled them. So fast a quench leaves more disorder than a real glass has, and the composition may really crystallise or unmix. The DFT code calculated the cells in r²SCAN+rVV10 at Γ, without spin. A cell counts as relaxed if no force is over 0.15 eV/Å. A learned potential proposes how the ions follow a strain or a field, and directions in which it slides are pinned. That can leave one cell's modulus a fifth too high. The moduli are Voigt's averages, an upper bound. Neighbours are counted within 0.4 Å of the sum of their covalent radii but not across four-membered rings, and their means are over the atoms. The mean bond length averages each kind of bond's median. The formation energy is from the elements' crystals, in the same build and at the same cutoff but on their own k-meshes, with no correction. The electrons' responses are plain r²SCAN's. ε∞ and the Born charges are by perturbation theory, on a shifted 2×2×2 mesh. The spectrum is the DFT code's, of independent electrons on a 2×2×2 mesh, with the empty bands raised by HSE06's shift. Tauc's line is fitted where α is 100,000 to 400,000 per cm. The index is at 1550 nm, from that spectrum alone. The index leaves out the defects' absorption, below the Tauc gap or under 0.25 eV in r²SCAN. From that cut up to the foot of the range of Tauc's fit, or to 0.2 eV above the cut if that is higher, ε₂ is capped by a curve of Tauc's form, (1 − cut/E)², which is scaled to meet the spectrum there, so that ε₂ falls to zero with no step. That shape is a choice. The cut, and the share of ε₂ that the cap keeps, are the whole glass's. A nearly gapless cell's index can be a fifth from the others'. In plain r²SCAN this cell's gap is 1.24 eV at Γ, but 1.17 eV on the spectrum's mesh, so a gap at Γ overstates its band gap.", "check_against_measurements": "None of these values has been checked against measurements.", "atoms_in_the_cell": {"Sb": 36, "Se": 66}, "density_g_per_cm3": 5.018, "youngs_modulus_gpa": null, "mean_coordination": 2.392, "mean_bond_length_angstrom": 2.598, "formation_energy_ev_per_atom": -0.155, "static_dielectric_constant": 19.003, "refractive_index": 3.065, "tauc_gap_ev": 1.485, "bulk_modulus_gpa": null, "shear_modulus_gpa": null, "electronic_dielectric_constant": 9.563, "hse06_gap_between_levels_at_gamma_ev": 1.645, "failures": [], "structure_relaxed_by_dft": {"cubic_cell_side_angstrom": 14.698, "positions_angstrom": {"Sb": [[0.078, 1.509, 8.565], [11.94, 12.685, 3.026], [5.435, 13.864, 9.074], [6.4, 3.92, 11.742], [4.738, 6.774, 8.711], [9.524, 8.297, 9.929], [6.163, 2.037, 2.214], [8.372, 11.878, 7.693], [8.992, 14.528, 13.817], [4.436, 10.705, 6.153], [3.649, 1.779, 13.553], [0.164, 10.652, 5.156], [2.364, 10.677, 11.749], [3.342, 6.214, 12.896], [0.634, 6.511, 0.817], [2.874, 8.971, 2.867], [10.989, 11.907, 11.447], [6.689, 11.222, 2.889], [1.447, 12.801, 8.549], [11.677, 4.391, 10.914], [7.754, 5.977, 4.092], [12.098, 8.822, 6.694], [9.248, 4.161, 0.091], [11.901, 7.229, 3.148], [13.553, 8.655, 10.449], [0.876, 14.159, 2.768], [10.16, 10.084, 0.234], [0.205, 13.973, 14.007], [14.401, 3.061, 14.396], [6.895, 11.216, 11.305], [0.892, 5.577, 7.869], [10.936, 0.721, 9.198], [6.163, 8.662, 14.644], [11.088, 5.076, 6.332], [4.191, 4.368, 4.687], [8.305, 2.408, 5.875]], "Se": [[2.416, 13.8, 0.723], [6.246, 1.792, 14.286], [5.692, 12.414, 0.744], [7.648, 1.835, 10.695], [12.614, 4.84, 2.292], [2.053, 13.348, 11.803], [11.268, 13.256, 13.784], [1.811, 12.532, 5.966], [11.471, 7.954, 11.774], [10.557, 10.484, 2.767], [2.334, 8.175, 14.336], [14.314, 12.007, 1.983], [0.238, 4.168, 5.782], [5.282, 4.493, 2.304], [3.664, 7.865, 10.862], [12.436, 13.388, 9.861], [8.514, 8.067, 0.953], [4.675, 1.793, 5.069], [6.464, 1.538, 8.708], [14.464, 10.703, 11.879], [11.419, 5.594, 0.392], [6.456, 9.023, 5.699], [9.471, 3.681, 7.85], [7.662, 13.709, 3.322], [13.627, 7.336, 5.03], [6.308, 5.073, 6.056], [10.757, 10.293, 8.895], [13.62, 8.778, 1.901], [8.368, 10.396, 5.515], [13.474, 5.416, 12.68], [5.784, 6.222, 13.866], [3.053, 10.867, 9.237], [0.014, 3.855, 9.621], [3.323, 4.651, 8.138], [11.987, 6.686, 8.277], [4.228, 14.119, 12.39], [0.329, 6.603, 11.337], [10.761, 2.086, 0.211], [7.672, 12.15, 14.222], [3.015, 8.563, 5.44], [9.393, 0.592, 1.582], [9.427, 7.019, 5.877], [6.72, 5.422, 9.596], [9.409, 13.421, 4.928], [6.921, 10.085, 8.908], [4.35, 11.852, 3.82], [1.33, 2.167, 6.383], [12.659, 12.096, 5.453], [12.552, 8.984, 14.495], [8.703, 13.089, 10.844], [14.428, 9.739, 7.555], [13.865, 0.891, 1.366], [12.548, 1.465, 7.323], [1.851, 6.576, 3.066], [11.887, 1.872, 11.352], [8.446, 9.362, 12.141], [3.119, 0.111, 8.462], [10.333, 0.87, 5.036], [6.222, 13.217, 6.703], [9.466, 4.967, 12.325], [1.895, 4.075, 0.529], [5.375, 8.338, 2.427], [9.229, 3.814, 3.85], [3.876, 1.021, 2.992], [3.929, 3.163, 11.342], [0.71, 1.471, 12.591]]}}, "notes_on_the_results": {"why_null": "Values of youngs_modulus_gpa, bulk_modulus_gpa and shear_modulus_gpa that aren't known to be sound are left out."}, "run_times": ["melt and quench on a learned NEP in LAMMPS, and an anneal on PET-MAD-S 1.6, of which only 4 hot melts are used here, 6 runs (97 to 102 atoms): 895 to 1,248 s each on 4 vCPUs (AMD EPYC).", "r²SCAN+rVV10 dynamics in the DFT code, for one of a quench's four stages, 16 runs (97 to 102 atoms): 2,012 to 8,867 s each on 16 vCPUs (AMD EPYC, Intel Xeon).", "r²SCAN+rVV10 relaxation, 4 runs (97 to 102 atoms): 119 to 340 s each on 8 vCPUs (Intel Xeon).", "r²SCAN+rVV10 elastic constants in the DFT code, with the ions' moves proposed by the learned potential PET-MAD-S 1.6, 4 runs (97 to 102 atoms): 197 to 415 s each on 16 vCPUs (AMD EPYC, Intel Xeon).", "r²SCAN optical spectrum and HSE06 levels in the DFT code, 4 runs (97 to 102 atoms): 212 to 313 s each on 16 vCPUs (AMD EPYC, Intel Xeon).", "r²SCAN response to a field in the DFT code, 4 runs (97 to 102 atoms): 443 to 1,231 s each on 16 vCPUs (AMD EPYC, Intel Xeon).", "r²SCAN+rVV10 force constants in the DFT code, along moves proposed by the learned potential PET-MAD-S 1.6, 4 runs (97 to 102 atoms): 129 to 328 s each on 16 vCPUs (AMD EPYC, Intel Xeon)."]}